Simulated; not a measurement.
{"formula": "WPdAu", "space_group": "P4/nmm", "property": "optical response and colour of a metal", "method": {"name": "r²SCAN", "program": "dft", "known_error": "In our tests on 21 metals, its reflectance near 633 nm missed the measured one by 4 percentage points in the median, but by 19 to 28 in copper, TiN and AuAl₂, and in an earlier test by 38 in VN."}, "notes": ["The spectrum is that of independent particles, without local fields or spin–orbit coupling. The free electrons' damping isn't calculated, but taken as 0.1 eV. The transitions between bands are smeared by 0.1 eV, and their lifetimes, which would smooth peaks and dips, are left out.", "A reflectance is a flat surface's at normal incidence, and the colour is that of its mirror reflection in daylight. They and ε are means over polarisations. The film is free-standing and has that mean ε, and the sunlight is AM1.5G. The sphere is far smaller than the wavelength, and a value for a range is a mean over photon energy.", "r²SCAN puts the filled d bands of Au too high, so any transitions from them begin too low, in a true metal by some tenths of an eV.", "The lowest plasmon is taken as the first energy at which ε₁ rises through zero with an ε₂ under 2, or under 5 if that zero is sharp. The strongest peak of energy loss can lie far higher. Over 8 eV ε₁ often grazes zero, so the plasmon can be many eV wide, and another zero could have counted. Its energy hasn't been tested against measurement."], "values": {"unscreened_plasma_energy_of_free_electrons_eV": 6.0, "least_unscreened_plasma_energy_over_polarisations_eV": 4.06, "polarisation_of_plasmon_and_onset": "across c", "lowest_plasmon_eV": 21.01, "interband_onset_eV": null, "reflectance_percent": {"450 nm": 57, "550 nm": 60, "633 nm": 66, "650 nm": 66}, "permittivity_at_633_nm": {"ε1": -10, "ε2": 26}, "interband_ε2": {"0.5 eV": 54, "0.75 eV": 54, "1 eV": 45, "1.25 eV": 37, "1.5 eV": 34, "2 eV": 24, "3 eV": 17, "5 eV": 8.9}, "plasmonic_quality_−ε1/ε2_at_633_nm": 0.39, "colour_CIELAB": {"L*": 82, "a*": 3, "b*": 4, "C*": 5}, "sunlight_absorbed_by_an_opaque_piece_percent": 34, "daylight_through_a_10_nm_film_percent": 20, "width_of_hyperbolic_range_eV": 0.0, "absorption_of_a_small_sphere_in_water_um2_per_um3": {"400 to 700 nm": 13, "700 to 1350 nm": 3.8}, "mean_interband_ε2_from_800_to_2500_nm": 45}, "structure": {"origin_choice": 2, "cell": {"a": 2.763, "c": 12.585}, "sites": [["W", "2c", 0.25, 0.25, 0.0863], ["Pd", "2c", 0.25, 0.25, 0.763], ["Au", "2c", 0.25, 0.25, 0.4089]], "relaxed_in": "r²SCAN", "starting_structure": "a calculated one from the Alexandria database"}, "ground_state": {"method": "r²SCAN", "program": "dft", "energy_above_hull_meV_per_atom": 60, "magnetic_order": "none"}, "notes_on_the_results": {"notes": ["The free electrons' plasma energy is 6.00 eV (6.8 across c and 4.1 along c). The plasmon is given for light polarised across c, where the crystal conducts best. That polarisation's ε₁ first rises through zero at 10.66 eV, but with an ε₂ of 2.2 that is too damped to count as a plasmon. With such a loss a zero counts only if its width is under a fifth of its energy, and this one's width is 3.41 eV. The lowest zero that is sharp, or has little loss, is the plasmon at 21.01 eV.", "For light polarised across c, the ε₂ of the transitions between bands is already over 1 at 0.3 eV, the lowest energy that is looked at, so no onset is given. A clear window, in which it stays under 1 just above the plasmon, is looked for only where the plasmon lies under 5 eV.", "At 633 nm, depending on the polarisation, it reflects 65% across c and 69% along c, a contrast of 4 points.", "The absorption of a small sphere of it in water has no strong, clear peak between 0.5 and 5 eV, but rises to 60 μm² per μm³ by 5 eV. The sphere's plasmon needs ε₁ near −3.5 and a small ε₂.", "From 2.89 eV to 3.10 eV, ε₁ is negative for one polarisation and positive for another, and that is the widest of several such stretches. But to count as hyperbolic it has to be larger in size than ε₂ in both, and no such range is 0.05 eV wide. Within that stretch it comes nearest at 2.96 eV, where ε is −5.6 + 18i across c and 0.41 + 16i along c."]}, "run_times": {"this_property": ["r²SCAN single point with independent-particle optics (6 atoms, 676 k-points, 338-point k-mesh for the optics, 103 bands, k·p interpolation between the k-points): 68 s on 4 vCPUs (AMD EPYC)."]}}